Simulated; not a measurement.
{"formula": "V2Ni3Ru", "space_group": "Cmmm", "property": "Bader charges", "method": {"name": "r²SCAN, with Bader's analysis of the density", "program": "our DFT code", "known_error": "In our tests on over 100 crystals, our DFT code's and VASP's mean charges of an element differed by 0.01 e in the median, and by about 0.3 e at most, in perchlorates, where our DFT code's match a calculation with all the electrons."}, "notes": ["Sites are numbered by element in the order of the structure's list, and are given only where an element's atoms differ by 0.05 e or more.", "A Bader charge is not an oxidation state: in a salt it's usually smaller, and in an alloy it also counts how the atoms share the space.", "Our own script averages the atoms' charges, and gives any maximum of the density on a bond between two like atoms of a non-metal or metalloid to those atoms.", "Electrons between the atoms, as in an electride, count as an atom's unless the density has a maximum there."], "caution": "The crystal's structure or ground state is in some doubt; see the notes after the results.", "structure": {"cell": {"a": 3.54, "b": 10.712, "c": 3.721}, "sites": [["V", "4i", 0, 0.3386, 0], ["Ni", "2c", 0.5, 0, 0.5], ["Ni", "4j", 0, 0.1692, 0.5], ["Ru", "2a", 0, 0, 0]], "relaxed_in": "r²SCAN", "starting_structure": "a calculated one from the Alexandria database"}, "values": {"mean_charges_e": {"V": 1.01, "Ni": -0.48, "Ru": -0.6}, "charges_of_unlike_sites_e": {"Ni1": -0.33, "Ni2": -0.55}, "mean_basin_volumes_Å3": {"V": 9.6, "Ni": 12.0, "Ru": 15.2}}, "ground_state": {"method": "r²SCAN", "program": "our DFT code", "energy_above_hull_meV_per_atom": 77, "magnetic_order": "antiferromagnetic"}, "notes_on_the_results": {"notes": ["The remaining notes are on the crystal's structure and ground state.", "DFT often gives a metal weak moments that the real one lacks, so this one's may not be real."]}, "run_times": {"this_property": ["Our DFT code, r²SCAN single point with Bader charges (12 atoms, 768 k-points, spin-polarised): 52 s on 16 vCPUs (AMD EPYC)."]}}